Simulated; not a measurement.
{"formula": "CuCrP2S6", "space_group": "P2_1/c", "property": "one free layer's structure and bands, and the energy to peel it off the crystal", "method": {"name": "r²SCAN+rVV10, with HSE06 for the gap that is marked so", "program": "dft", "known_error": "Layers with moments or a Hubbard U are all but untested against measurement, and in our tests of r²SCAN+rVV10 on others its exfoliation energies lay within the wide scatter of measurements for three crystals and 35% under the one measurement for a fourth, the gaps of 11 monolayers were on average a fifth narrower than tunnelling spectra give on a substrate (which itself narrows them), and the ionisation energies of three dichalcogenides were within 0.15 eV of the usual values on a substrate, so that with the narrow gaps their affinities came out 0.4 to 0.6 eV too large, while wide-gap BN's ionisation energy was 1.5 eV too small. Those tests were all without HSE06."}, "notes": ["X lies along the layer's a, and Y along its b.", "The layer's values leave out spin–orbit coupling.", "The free layer keeps the order of spins that it has within the crystal, though the crystal as a whole is antiferromagnetic, and no other was tried.", "The layer was relaxed with about 14 Å of vacuum between its images, keeping its symmetry, and wasn't tested for distortions or unstable vibrations. Its cell is converged to about 0.3% by its stress, with any steps made between relaxations in fixed cells.", "The space group and the ground state are the bulk crystal's, as are the sizes of the errors in the later notes, though their warnings about the method hold for the layer too.", "The remaining notes are on the crystal's structure and ground state.", "A measured crystal that otherwise matches it is reported with a distortion to a lower symmetry, which the calculated one lacks.", "Without a U, the gap in r²SCAN+rVV10 of a compound with moments on an open d shell can be several times too narrow.", "r²SCAN+rVV10 can choose the wrong magnetic order, or give one to a crystal that really has none."], "caution": "Some of these results are doubtful; see the notes after them.", "values": {"exfoliation_energy_meV_per_Å2": 18.4, "exfoliation_energy_meV_per_atom": 56, "layer_band_gap_eV": 1.45, "layer_gap_is_direct": null, "layer_least_direct_gap_within_one_spin_eV": 1.48, "layer_least_direct_gap_at": "a point 0.7 of the way from Γ to X", "layer_band_gap_hse06_eV": 2.37, "layer_ionisation_energy_eV": 6.19, "layer_electron_affinity_eV": 4.74, "layer_magnetic_order": "ferromagnetic", "layer_net_moment_μB_per_formula_unit": 3.0, "layer_thickness_between_outermost_nuclei_Å": 3.34, "layer_strain_when_freed_percent": 0.0, "layer_spacing_in_the_crystal_Å": 6.44, "shortest_contact_between_layers_Å": 3.47}, "structure": {"free_layer": {"layer_group_in_its_standard_setting": "p2_111", "cell": {"a": 5.936, "b": 10.295, "gamma": 90.0}, "columns": ["element", "x", "y", "height_Å", "moment_within_its_sphere_μB"], "atoms": [["Cu", 0.7483, 0.0027, -1.275, 0.0], ["Cu", 0.2516, 0.5027, 1.275, 0.0], ["Cr", 0.752, 0.3351, -0.022, 2.78], ["Cr", 0.248, 0.8351, 0.022, 2.78], ["P", 0.2429, 0.1719, -1.12, 0.01], ["P", 0.7571, 0.6647, -1.047, 0.01], ["P", 0.2429, 0.1647, 1.047, 0.01], ["P", 0.7571, 0.6718, 1.12, 0.01], ["S", 0.578, 0.1889, -1.671, -0.02], ["S", 0.1135, 0.9919, -1.657, -0.02], ["S", 0.063, 0.3295, -1.628, -0.02], ["S", 0.5584, 0.8221, -1.591, -0.02], ["S", 0.085, 0.6784, -1.538, -0.02], ["S", 0.5985, 0.4986, -1.533, -0.02], ["S", 0.4015, 0.9986, 1.533, -0.02], ["S", 0.915, 0.1784, 1.538, -0.02], ["S", 0.4416, 0.3221, 1.591, -0.02], ["S", 0.937, 0.8295, 1.628, -0.02], ["S", 0.8865, 0.4919, 1.657, -0.02], ["S", 0.422, 0.6889, 1.671, -0.02]], "relaxed_in": "r²SCAN+rVV10"}, "bulk_crystal": {"cell": {"a": 5.936, "b": 10.295, "c": 13.448, "beta": 106.62}, "sites": [["Cu", "4e", 0.179, 0.2517, 0.1394], ["Cr", "4e", 0.2514, 0.585, 0.2492], ["P", "4e", 0.2057, 0.5859, 0.6678], ["P", "4e", 0.3115, 0.5787, 0.836], ["S", "4e", -0.0033, 0.0605, 0.6223], ["S", "4e", 0.0224, 0.571, 0.3744], ["S", "4e", 0.0228, 0.7476, 0.1299], ["S", "4e", 0.4667, 0.7417, 0.3802], ["S", "4e", 0.4857, 0.5806, 0.1266], ["S", "4e", 0.4903, 0.072, 0.8695]], "relaxed_in": "r²SCAN+rVV10", "starting_structure": "a calculated one from the Materials Project"}}, "ground_state": {"method": "r²SCAN+rVV10", "program": "dft", "energy_above_hull_meV_per_atom": 0, "magnetic_order": "antiferromagnetic", "kind_of_order_is_decided_in_this_method": false}, "notes_on_the_results": {"notes": ["The layer's gap comes out indirect, with its valence top at a point 0.7 of the way from Γ to X and its conduction bottom at X, but by under 0.1 eV, too little for the method to settle.", "In HSE06, by the DFT code, at the same positions and without spin–orbit coupling, the layer's gap is 2.37 eV. The crystal's gap in HSE06 is 2.31 eV.", "The shortest contact between the crystal's layers is Cu–S, which may be partly a chemical bond, unlike those in the van der Waals crystals of our tests.", "The remaining notes are on the crystal's structure and ground state.", "The magnetic order is undecided, since the lowest states are too close to rank with confidence.", "The gap depends on the order: in r²SCAN+rVV10 and on the same k-points, another state, with a net moment of 3.0 μB per formula unit, has a gap that is 0.08 eV narrower."]}, "run_times": {"this_property": ["r²SCAN+rVV10 single point, 14 runs (spin-polarised): from 16 s (20 atoms, 12 k-points, cell with vacuum) to 54 s (40 atoms, 36 k-points) on 16 vCPUs (AMD EPYC), summing to 9.3 min.", "r²SCAN+rVV10 relaxation in a fixed cell, 3 runs (20 atoms, 12 k-points, spin-polarised, cell with vacuum): from 25 s (5 steps) to 37 s (7 steps) on 16 vCPUs (AMD EPYC), summing to 90 s.", "r²SCAN+rVV10 single point with band energies, 2 runs (20 atoms, 12 k-points, spin-polarised, cell with vacuum): 50 s (bands at 36 k-points) and 51 s (bands at 32 k-points) on 16 vCPUs (AMD EPYC).", "HSE06 single point with band energies, 2 runs (bands at 4 k-points, spin-polarised): 47 s (20 atoms, 6 k-points, cell with vacuum) and 1.9 min (40 atoms, 12 k-points) on 32 vCPUs (AMD EPYC).", "Together these used 4.8 vCPU-hours."]}}